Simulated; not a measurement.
{"formula": "K3SiS3", "space_group": "C2/m", "property": "spin–orbit splittings at the band edges", "method": {"name": "r²SCAN with spin–orbit coupling", "program": "dft", "known_error": "In our tests on 11 semiconductors with no atom heavier than tellurium, r²SCAN's split-off energies were typically 5% under the measured ones (in Carrier and Wei, arXiv:cond-mat/0403409), while its gaps are usually too narrow, and its spin splittings have had only one test against measurement (Sakano et al., arXiv:1205.3005)."}, "notes": ["The bands, and so the gap, were made self-consistent with spin–orbit coupling, with no atom moved.", "The crystal has an inversion, which with time reversal keeps every level twofold, so no band's spins are split.", "Coordinates of k are in the reciprocal axes of the conventional cell.", "The remaining notes are on the crystal's structure and ground state.", "The gap in r²SCAN+rVV10 is typically 20 to 30% too narrow, by our tests."], "structure": {"cell": {"a": 8.571, "b": 12.187, "c": 8.022, "beta": 116.28}, "sites": [["K", "4e", 0.25, 0.25, 0], ["K", "4h", 0, 0.1688, 0.5], ["K", "4i", 0.2798, 0, 0.3145], ["Si", "4i", 0.3842, 0, 0.847], ["S", "4i", 0.1393, 0, 0.86], ["S", "8j", 0.0954, 0.3562, 0.2951]], "relaxed_in": "r²SCAN+rVV10", "starting_structure": "a calculated one, made by putting other elements into a structure from the Materials Project or the Crystallography Open Database and relaxing it with the learned potential PET-OMat"}, "values": {"r²SCAN_gap_without_the_coupling_eV": 3.56, "r²SCAN_gap_with_the_coupling_eV": 3.56, "valence_top_at": "zone-boundary point k = (0, 0, 0.5)", "conduction_bottom_at": "Γ", "valence_spin_splitting_meV": 0, "valence_spin_splitting_coefficient_α_eV_Å": 0, "conduction_spin_splitting_meV": 0, "conduction_spin_splitting_coefficient_α_eV_Å": 0}, "ground_state": {"method": "r²SCAN+rVV10", "program": "dft", "energy_above_hull_meV_per_atom": 0, "magnetic_order": "none"}, "notes_on_the_results": {"notes": ["Without the coupling, neither edge is a threefold level that lies clear of the other bands, so no split-off energy is given."]}, "run_times": {"this_property": ["r²SCAN single point (14 atoms, 3×3×3 k-mesh): 9 s on 4 vCPUs (Intel Xeon).", "r²SCAN single point (14 atoms, 5×5×5 k-mesh): 10 s on 16 vCPUs (Intel Xeon).", "r²SCAN single point with band energies (14 atoms, 3×3×3 k-mesh, bands at 77 k-points): 11 s on 16 vCPUs (Intel Xeon).", "r²SCAN single point with band energies, 3 runs (14 atoms, 3×3×3 k-mesh): from 12 s (bands at 10 k-points) to 24 s (bands at 31 k-points) on 4 vCPUs (Intel Xeon), summing to 58 s.", "r²SCAN+SOC single point with band energies (14 atoms, 3×3×3 k-mesh, with a search for the band edges over many further k-points): 17 s on 16 vCPUs (Intel Xeon).", "Together these used 15 vCPU-minutes."]}}